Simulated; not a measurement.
{"material": "amorphous Ba₂Ga₂O₅ on GaN", "family": "amorphous insulators on GaN and silicon carbide", "design": {"channel": "GaN", "host": "Ga", "guest": "Ba", "share": 0.5, "nitrogen": 0}, "what": "one periodic stack of amorphous Ba₂Ga₂O₅ and GaN(0001), with two interfaces", "formula": "Ba24Ga144H18N120O69", "method": "Quenched from the melt with the learned potential PET-MAD, and partly relaxed in r²SCAN with the channel's inner planes held. The barriers use this stack's line-up, HSE06 edges for the channel, and dielectric-dependent PBE0 edges for the vibrating glass. The channel is two mirrored halves, whose backs are capped with hydrogen and face each other across a gap.", "check_against_measurements": {"summary": "Barriers for holes were compared with 18 photoemission values from three groups, mostly of simple oxides on GaN. A change of insulator within one group's values was 0.63 eV off, against 1.03 eV for predicting no change, but among the metal oxides alone it was hardly better than predicting no change. Barriers for electrons failed the same check (1.6 eV off, no better than no change), and oxynitrides, the interface's own dipole and the other properties are unchecked.", "properties": {"barrier for holes": {"bar": "missed, with an error in a change of 0.63 eV, where 0.5 was allowed and predicting no change gives 1.03", "least_change_taken_as_resolved": "0.65 eV"}}, "failed": {"barrier for electrons": "an error in a change of 1.63 eV, against a bar of 0.50 and 1.60 for predicting no change"}}, "known_limit": "Against 12 measured cases on GaN and SiC, ten of this method's conduction edges were within about 0.8 eV, as often high as low. MgO's was about 3 eV too low, and that of an oxide of Al and Ti 1.5 eV too high. So a change in the barrier for electrons between insulators was no better than predicting none.", "caveats": ["By our own rule, a cell is partly crystallised if its cations' strongest Bragg peak is over half a perfect crystal's. Glassy ones have 0.15 to 0.4 of it, and some lie between.", "The hybrid's gaps of these glasses can miss those of real films by about 2 eV either way. Silica's is 9.9 eV against a measured 8.9 (Afanas'ev and Stesmans, 2000), and MgO's barriers on GaN are 2.3 eV for holes and 0.1 for electrons, against a measured 1.2 and 2.8 (Supardan and colleagues, 2019)."], "against_photoemission": "This very pair wasn't compared. In the check's Ga₂O₃ on GaN, the insulator's conduction edge over the channel's valence edge is 0.38 eV below one group's measured value, and the barrier for holes is within 0.1 eV of one group's measured value. This design may miss by another amount.", "quench_ps": 13.8, "partly_crystallised": false, "strongest_bragg_peak_of_the_cations": 0.192, "barriers_ev": {"electrons": 1.601, "holes": 0.364}, "r2scan_gap_at_one_k_point_ev": 1.636, "largest_force_left_ev_angstrom": 0.18, "structure_from_learned_potential": {"lattice_angstrom": [[9.567, 5.524, 0.0], [-9.567, 5.524, 0.0], [0.0, 0.0, 50.212]], "sites_fractional": [["Ga", 0.9954, 0.4986, 0.5603], ["Ga", 0.1664, 0.8344, 0.5502], ["Ga", 0.003, 0.0001, 0.5586], ["Ga", 0.1677, 0.3329, 0.5591], ["Ga", 0.3326, 0.6675, 0.5606], ["Ga", 0.335, 0.1682, 0.5597], ["Ga", 0.4981, 0.4987, 0.5492], ["Ga", 0.6624, 0.8298, 0.5595], ["Ga", 0.498, 0.9973, 0.5584], ["Ga", 0.6662, 0.3312, 0.5567], ["Ga", 0.8316, 0.6645, 0.5593], ["Ga", 0.8336, 0.1644, 0.5644], ["N", 0.1649, 0.6645, 0.5465], ["N", 0.3333, 0.0027, 0.5451], ["N", 0.1686, 0.1673, 0.5455], ["N", 0.3317, 0.5025, 0.5455], ["N", 0.4975, 0.8302, 0.5456], ["N", 0.4976, 0.3308, 0.5444], ["N", 0.6674, 0.6667, 0.5453], ["N", 0.8324, 0.9971, 0.5476], ["N", 0.6678, 0.163, 0.5467], ["N", 0.8336, 0.5006, 0.5453], ["N", 0.9965, 0.8301, 0.5452], ["N", 0.9993, 0.3334, 0.5478], ["Ga", 0.1662, 0.6635, 0.5066], ["Ga", 0.3359, 0.0028, 0.506], ["Ga", 0.1671, 0.1669, 0.5072], ["Ga", 0.3301, 0.5001, 0.5061], ["Ga", 0.4997, 0.8327, 0.5072], ["Ga", 0.4997, 0.3306, 0.5055], ["Ga", 0.6694, 0.6696, 0.506], ["Ga", 0.8331, 0.0009, 0.5083], ["Ga", 0.6682, 0.1656, 0.5077], ["Ga", 0.8341, 0.5005, 0.507], ["Ga", 0.9975, 0.8333, 0.506], ["Ga", 0.9985, 0.3322, 0.5084], ["N", 0.0, 0.5, 0.4943], ["N", 0.1667, 0.8333, 0.4943], ["N", 0.0, 0.0, 0.4943], ["N", 0.1667, 0.3333, 0.4943], ["N", 0.3333, 0.6667, 0.4943], ["N", 0.3333, 0.1667, 0.4943], ["N", 0.5, 0.5, 0.4943], ["N", 0.6667, 0.8333, 0.4943], ["N", 0.5, 0.0, 0.4943], ["N", 0.6667, 0.3333, 0.4943], ["N", 0.8333, 0.6667, 0.4943], ["N", 0.8333, 0.1667, 0.4943], ["Ga", 0.0, 0.5, 0.4553], ["Ga", 0.1667, 0.8333, 0.4553], ["Ga", 0.0, 0.0, 0.4553], ["Ga", 0.1667, 0.3333, 0.4553], ["Ga", 0.3333, 0.6667, 0.4553], ["Ga", 0.3333, 0.1667, 0.4553], ["Ga", 0.5, 0.5, 0.4553], ["Ga", 0.6667, 0.8333, 0.4553], ["Ga", 0.5, 0.0, 0.4553], ["Ga", 0.6667, 0.3333, 0.4553], ["Ga", 0.8333, 0.6667, 0.4553], ["Ga", 0.8333, 0.1667, 0.4553], ["N", 0.1667, 0.6667, 0.4426], ["N", 0.3333, 1.0, 0.4426], ["N", 0.1667, 0.1667, 0.4426], ["N", 0.3333, 0.5, 0.4426], ["N", 0.5, 0.8333, 0.4426], ["N", 0.5, 0.3333, 0.4426], ["N", 0.6667, 0.6667, 0.4426], ["N", 0.8333, 1.0, 0.4426], ["N", 0.6667, 0.1667, 0.4426], ["N", 0.8333, 0.5, 0.4426], ["N", 0.0, 0.8333, 0.4426], ["N", 1.0, 0.3333, 0.4426], ["Ga", 0.1667, 0.6667, 0.4036], ["Ga", 0.3333, 1.0, 0.4036], ["Ga", 0.1667, 0.1667, 0.4036], ["Ga", 0.3333, 0.5, 0.4036], ["Ga", 0.5, 0.8333, 0.4036], ["Ga", 0.5, 0.3333, 0.4036], ["Ga", 0.6667, 0.6667, 0.4036], ["Ga", 0.8333, 1.0, 0.4036], ["Ga", 0.6667, 0.1667, 0.4036], ["Ga", 0.8333, 0.5, 0.4036], ["Ga", 0.0, 0.8333, 0.4036], ["Ga", 1.0, 0.3333, 0.4036], ["N", 0.0, 0.5, 0.3909], ["N", 0.1667, 0.8333, 0.3909], ["N", 0.0, 0.0, 0.3909], ["N", 0.1667, 0.3333, 0.3909], ["N", 0.3333, 0.6667, 0.3909], ["N", 0.3333, 0.1667, 0.3909], ["N", 0.5, 0.5, 0.3909], ["N", 0.6667, 0.8333, 0.3909], ["N", 0.5, 0.0, 0.3909], ["N", 0.6667, 0.3333, 0.3909], ["N", 0.8333, 0.6667, 0.3909], ["N", 0.8333, 0.1667, 0.3909], ["Ga", 0.0, 0.5, 0.3519], ["Ga", 0.1667, 0.8333, 0.3519], ["Ga", 0.0, 0.0, 0.3519], ["Ga", 0.1667, 0.3333, 0.3519], ["Ga", 0.3333, 0.6667, 0.3519], ["Ga", 0.3333, 0.1667, 0.3519], ["Ga", 0.5, 0.5, 0.3519], ["Ga", 0.6667, 0.8333, 0.3519], ["Ga", 0.5, 0.0, 0.3519], ["Ga", 0.6667, 0.3333, 0.3519], ["Ga", 0.8333, 0.6667, 0.3519], ["Ga", 0.8333, 0.1667, 0.3519], ["N", 0.1667, 0.6667, 0.3391], ["N", 0.3333, 1.0, 0.3391], ["N", 0.1667, 0.1667, 0.3391], ["N", 0.3333, 0.5, 0.3391], ["N", 0.5, 0.8333, 0.3391], ["N", 0.5, 0.3333, 0.3391], ["N", 0.6667, 0.6667, 0.3391], ["N", 0.8333, 1.0, 0.3391], ["N", 0.6667, 0.1667, 0.3391], ["N", 0.8333, 0.5, 0.3391], ["N", 0.0, 0.8333, 0.3391], ["N", 1.0, 0.3333, 0.3391], ["H", 0.3333, 1.0, 0.3188], ["H", 0.1667, 0.1667, 0.3188], ["H", 0.3333, 0.5, 0.3188], ["H", 0.5, 0.8333, 0.3188], ["H", 0.6667, 0.6667, 0.3188], ["H", 0.6667, 0.1667, 0.3188], ["H", 0.8333, 0.5, 0.3188], ["H", 0.0, 0.8333, 0.3188], ["H", 1.0, 0.3333, 0.3188], ["Ga", 0.0012, 0.4993, 0.9997], ["Ga", 0.169, 0.8354, 0.9995], ["Ga", 0.0069, 0.0052, 0.9995], ["Ga", 0.1709, 0.3407, 0.0005], ["Ga", 0.3336, 0.6716, 0.9992], ["Ga", 0.3395, 0.1729, 0.0009], ["Ga", 0.5021, 0.5021, 0.0015], ["Ga", 0.6746, 0.8337, 0.9977], ["Ga", 0.5067, 0.0011, 0.0104], ["Ga", 0.6691, 0.3302, 0.9974], ["Ga", 0.8373, 0.6679, 0.9987], ["Ga", 0.8358, 0.1633, 0.9988], ["N", 0.1677, 0.6688, 0.0129], ["N", 0.3369, 0.0017, 0.0131], ["N", 0.1714, 0.1724, 0.0128], ["N", 0.3352, 0.5059, 0.0134], ["N", 0.5057, 0.8324, 0.0127], ["N", 0.5064, 0.3358, 0.013], ["N", 0.672, 0.6686, 0.0125], ["N", 0.8382, 0.0002, 0.0127], ["N", 0.6737, 0.1689, 0.0136], ["N", 0.8332, 0.4983, 0.0121], ["N", 0.0038, 0.8374, 0.0122], ["N", 0.0002, 0.3322, 0.0122], ["Ga", 0.1666, 0.6666, 0.0514], ["Ga", 0.3306, 0.9998, 0.0527], ["Ga", 0.1665, 0.1673, 0.0517], ["Ga", 0.3334, 0.5004, 0.0518], ["Ga", 0.5008, 0.8294, 0.0524], ["Ga", 0.5017, 0.334, 0.0515], ["Ga", 0.6683, 0.6673, 0.0513], ["Ga", 0.8339, 0.9999, 0.0512], ["Ga", 0.6713, 0.1711, 0.0527], ["Ga", 0.8332, 0.5001, 0.0509], ["Ga", 0.9997, 0.8336, 0.0512], ["Ga", 0.0001, 0.3334, 0.0513], ["N", 0.0, 0.5, 0.0645], ["N", 0.1667, 0.8333, 0.0645], ["N", 0.0, 0.0, 0.0645], ["N", 0.1667, 0.3333, 0.0645], ["N", 0.3333, 0.6667, 0.0645], ["N", 0.3333, 0.1667, 0.0645], ["N", 0.5, 0.5, 0.0645], ["N", 0.6667, 0.8333, 0.0645], ["N", 0.5, 0.0, 0.0645], ["N", 0.6667, 0.3333, 0.0645], ["N", 0.8333, 0.6667, 0.0645], ["N", 0.8333, 0.1667, 0.0645], ["Ga", 0.0, 0.5, 0.1034], ["Ga", 0.1667, 0.8333, 0.1034], ["Ga", 0.0, 0.0, 0.1034], ["Ga", 0.1667, 0.3333, 0.1034], ["Ga", 0.3333, 0.6667, 0.1034], ["Ga", 0.3333, 0.1667, 0.1034], ["Ga", 0.5, 0.5, 0.1034], ["Ga", 0.6667, 0.8333, 0.1034], ["Ga", 0.5, 0.0, 0.1034], ["Ga", 0.6667, 0.3333, 0.1034], ["Ga", 0.8333, 0.6667, 0.1034], ["Ga", 0.8333, 0.1667, 0.1034], ["N", 0.1667, 0.6667, 0.1162], ["N", 0.3333, 1.0, 0.1162], ["N", 0.1667, 0.1667, 0.1162], ["N", 0.3333, 0.5, 0.1162], ["N", 0.5, 0.8333, 0.1162], ["N", 0.5, 0.3333, 0.1162], ["N", 0.6667, 0.6667, 0.1162], ["N", 0.8333, 1.0, 0.1162], ["N", 0.6667, 0.1667, 0.1162], ["N", 0.8333, 0.5, 0.1162], ["N", 0.0, 0.8333, 0.1162], ["N", 1.0, 0.3333, 0.1162], ["Ga", 0.1667, 0.6667, 0.1552], ["Ga", 0.3333, 1.0, 0.1552], ["Ga", 0.1667, 0.1667, 0.1552], ["Ga", 0.3333, 0.5, 0.1552], ["Ga", 0.5, 0.8333, 0.1552], ["Ga", 0.5, 0.3333, 0.1552], ["Ga", 0.6667, 0.6667, 0.1552], ["Ga", 0.8333, 1.0, 0.1552], ["Ga", 0.6667, 0.1667, 0.1552], ["Ga", 0.8333, 0.5, 0.1552], ["Ga", 0.0, 0.8333, 0.1552], ["Ga", 1.0, 0.3333, 0.1552], ["N", 0.0, 0.5, 0.1679], ["N", 0.1667, 0.8333, 0.1679], ["N", 0.0, 0.0, 0.1679], ["N", 0.1667, 0.3333, 0.1679], ["N", 0.3333, 0.6667, 0.1679], ["N", 0.3333, 0.1667, 0.1679], ["N", 0.5, 0.5, 0.1679], ["N", 0.6667, 0.8333, 0.1679], ["N", 0.5, 0.0, 0.1679], ["N", 0.6667, 0.3333, 0.1679], ["N", 0.8333, 0.6667, 0.1679], ["N", 0.8333, 0.1667, 0.1679], ["Ga", 0.0, 0.5, 0.2069], ["Ga", 0.1667, 0.8333, 0.2069], ["Ga", 0.0, 0.0, 0.2069], ["Ga", 0.1667, 0.3333, 0.2069], ["Ga", 0.3333, 0.6667, 0.2069], ["Ga", 0.3333, 0.1667, 0.2069], ["Ga", 0.5, 0.5, 0.2069], ["Ga", 0.6667, 0.8333, 0.2069], ["Ga", 0.5, 0.0, 0.2069], ["Ga", 0.6667, 0.3333, 0.2069], ["Ga", 0.8333, 0.6667, 0.2069], ["Ga", 0.8333, 0.1667, 0.2069], ["N", 0.1667, 0.6667, 0.2196], ["N", 0.3333, 1.0, 0.2196], ["N", 0.1667, 0.1667, 0.2196], ["N", 0.3333, 0.5, 0.2196], ["N", 0.5, 0.8333, 0.2196], ["N", 0.5, 0.3333, 0.2196], ["N", 0.6667, 0.6667, 0.2196], ["N", 0.8333, 1.0, 0.2196], ["N", 0.6667, 0.1667, 0.2196], ["N", 0.8333, 0.5, 0.2196], ["N", 0.0, 0.8333, 0.2196], ["N", 1.0, 0.3333, 0.2196], ["H", 0.3333, 1.0, 0.24], ["H", 0.1667, 0.1667, 0.24], ["H", 0.3333, 0.5, 0.24], ["H", 0.5, 0.8333, 0.24], ["H", 0.6667, 0.6667, 0.24], ["H", 0.6667, 0.1667, 0.24], ["H", 0.8333, 0.5, 0.24], ["H", 0.0, 0.8333, 0.24], ["H", 1.0, 0.3333, 0.24], ["Ga", 0.3573, 0.146, 0.7578], ["O", 0.6184, 0.989, 0.8032], ["O", 0.7473, 0.4806, 0.8859], ["O", 0.6255, 0.7916, 0.5953], ["Ba", 0.905, 0.2212, 0.7889], ["Ba", 0.2459, 0.8615, 0.698], ["O", 0.1142, 0.4541, 0.7742], ["O", 0.344, 0.6821, 0.9626], ["Ga", 0.4623, 0.5583, 0.6921], ["O", 0.821, 0.6614, 0.5956], ["O", 0.697, 0.8415, 0.9619], ["O", 0.2115, 0.1552, 0.7724], ["Ga", 0.5808, 0.8329, 0.6716], ["O", 0.3495, 0.1801, 0.5962], ["Ba", 0.7835, 0.3683, 0.8407], ["O", 0.4713, 0.8536, 0.6974], ["O", 0.7753, 0.5743, 0.7285], ["O", 0.0587, 0.886, 0.6619], ["O", 0.843, 0.1587, 0.6002], ["Ba", 0.6495, 0.4746, 0.9361], ["O", 0.7653, 0.9631, 0.6774], ["O", 0.1729, 0.8341, 0.9628], ["O", 0.9639, 0.345, 0.6878], ["O", 0.4586, 0.4013, 0.7064], ["Ga", 0.4013, 0.707, 0.8323], ["O", 0.01, 0.3078, 0.8354], ["O", 0.1133, 0.6094, 0.6574], ["Ba", 0.1388, 0.7743, 0.6234], ["O", 0.1095, 0.3649, 0.8902], ["Ba", 0.8474, 0.5095, 0.6837], ["Ga", 0.2822, 0.3764, 0.8958], ["O", 0.0356, 0.5719, 0.8616], ["O", 0.3799, 0.8603, 0.8414], ["O", 0.2965, 0.5638, 0.8548], ["Ga", 0.4076, 0.2066, 0.6979], ["O", 0.5376, 0.323, 0.8218], ["Ga", 0.4725, 0.9396, 0.779], ["Ba", 0.9164, 0.3197, 0.9268], ["O", 0.775, 0.3614, 0.7859], ["O", 0.9387, 0.9927, 0.8041], ["O", 0.127, 0.1687, 0.6408], ["O", 0.3882, 0.5458, 0.9147], ["O", 0.0444, 0.9975, 0.5937], ["Ga", 0.357, 0.5347, 0.9507], ["Ba", 0.614, 0.6303, 0.8751], ["Ba", 0.4309, 0.1648, 0.8705], ["O", 0.3663, 0.123, 0.6638], ["O", 0.1875, 0.0864, 0.8513], ["Ba", 0.747, 0.1284, 0.7118], ["O", 0.0089, 0.5059, 0.9632], ["O", 0.4097, 0.3888, 0.8714], ["O", 0.5983, 0.708, 0.712], ["O", 0.5111, 0.3393, 0.7598], ["O", 0.1921, 0.3571, 0.9625], ["O", 0.2367, 0.2169, 0.9156], ["Ba", 0.1168, 0.8779, 0.827], ["Ga", 0.8413, 0.9953, 0.9471], ["Ga", 0.1846, 0.1673, 0.6069], ["Ga", 0.8102, 0.4961, 0.6078], ["Ba", 0.1823, 0.3251, 0.7302], ["O", 0.3237, 0.6675, 0.5971], ["Ga", 0.0206, 0.0136, 0.7705], ["O", 0.0246, 0.0404, 0.962], ["O", 0.0307, 0.6637, 0.9148], ["Ga", 0.4855, 0.8243, 0.6086], ["O", 0.5782, 0.9181, 0.7518], ["O", 0.7264, 0.4606, 0.6399], ["Ga", 0.1057, 0.4497, 0.8583], ["O", 0.4611, 0.9652, 0.5936], ["O", 0.6577, 0.3477, 0.592], ["Ba", 0.8756, 0.8544, 0.7125], ["Ba", 0.5341, 0.5158, 0.6202], ["O", 0.5941, 0.8062, 0.8443], ["Ga", 0.1988, 0.1995, 0.951], ["Ba", 0.689, 0.8039, 0.7871], ["Ba", 0.0542, 0.3688, 0.6322], ["O", 0.9817, 0.518, 0.5969], ["O", 0.4885, 0.5032, 0.9655], ["Ba", 0.9344, 0.071, 0.8608], ["O", 0.6749, 0.1261, 0.8583], ["O", 0.3284, 0.1609, 0.9646], ["Ba", 0.0873, 0.9418, 0.9102], ["O", 0.4121, 0.6256, 0.8014], ["O", 0.5306, 0.8986, 0.6416], ["Ga", 0.6089, 0.4181, 0.7282], ["O", 0.9337, 0.0797, 0.7465], ["O", 0.2942, 0.7862, 0.7789], ["O", 0.9839, 0.8416, 0.7596], ["O", 0.089, 0.6182, 0.7146], ["Ga", 0.5898, 0.2933, 0.7894], ["O", 0.655, 0.293, 0.962], ["O", 0.2753, 0.4931, 0.6874], ["Ga", 0.0221, 0.6689, 0.9515], ["Ba", 0.5628, 0.1591, 0.63], ["Ga", 0.2839, 0.612, 0.775], ["Ba", 0.4428, 0.0162, 0.9486], ["Ga", 0.5782, 0.9712, 0.8394], ["O", 0.3715, 0.0801, 0.7262], ["Ba", 0.9796, 0.6034, 0.7598], ["O", 0.8802, 0.0217, 0.9119], ["O", 0.5453, 0.6528, 0.66], ["Ga", 0.9286, 0.6235, 0.883], ["Ga", 0.1727, 0.0765, 0.6659], ["Ga", 0.1254, 0.5223, 0.6889], ["O", 0.2002, 0.1442, 0.6996], ["Ba", 0.3017, 0.3288, 0.8218], ["O", 0.613, 0.2867, 0.704], ["O", 0.8599, 0.6658, 0.9622], ["O", 0.8254, 0.1419, 0.9625], ["O", 0.3638, 0.6076, 0.7433], ["Ba", 0.8447, 0.9469, 0.6285], ["O", 0.9355, 0.7795, 0.8688], ["O", 0.3425, 0.9694, 0.9058], ["Ba", 0.2841, 0.7226, 0.8963], ["O", 0.204, 0.3351, 0.5946], ["O", 0.4558, 0.0983, 0.7818], ["Ga", 0.4896, 0.7717, 0.7284]]}, "structure_after_r2scan": {"lattice_angstrom": [[9.567, 5.524, 0.0], [-9.567, 5.524, 0.0], [0.0, 0.0, 50.212]], "sites_fractional": [["Ga", 0.995, 0.4983, 0.5607], ["Ga", 0.1679, 0.8343, 0.5516], ["Ga", 1.0, 0.0003, 0.5598], ["Ga", 0.1674, 0.3337, 0.5585], ["Ga", 0.3344, 0.667, 0.561], ["Ga", 0.3312, 0.1661, 0.5603], ["Ga", 0.4971, 0.498, 0.5504], ["Ga", 0.6644, 0.8336, 0.5602], ["Ga", 0.4981, 0.9984, 0.5582], ["Ga", 0.664, 0.3297, 0.557], ["Ga", 0.8313, 0.6634, 0.5596], ["Ga", 0.8331, 0.1681, 0.5635], ["N", 0.1662, 0.6645, 0.547], ["N", 0.3329, 0.0032, 0.5451], ["N", 0.166, 0.1656, 0.5457], ["N", 0.3321, 0.5032, 0.5452], ["N", 0.498, 0.8306, 0.5458], ["N", 0.495, 0.3295, 0.5449], ["N", 0.6667, 0.6672, 0.5461], ["N", 0.8324, 0.9991, 0.5475], ["N", 0.6662, 0.1636, 0.5461], ["N", 0.8323, 0.4995, 0.5454], ["N", 0.9975, 0.8311, 0.5461], ["N", 0.0, 0.3352, 0.5472], ["Ga", 0.1663, 0.6637, 0.5071], ["Ga", 0.3354, 0.0026, 0.5063], ["Ga", 0.1666, 0.1664, 0.5075], ["Ga", 0.3306, 0.5004, 0.5063], ["Ga", 0.4999, 0.8327, 0.5075], ["Ga", 0.4992, 0.3306, 0.506], ["Ga", 0.669, 0.6696, 0.5066], ["Ga", 0.8332, 0.0011, 0.5084], ["Ga", 0.668, 0.1657, 0.5076], ["Ga", 0.834, 0.5002, 0.5072], ["Ga", 0.9979, 0.8337, 0.5067], ["Ga", 0.9987, 0.3326, 0.5083], ["N", 0.0, 0.5, 0.4943], ["N", 0.1667, 0.8333, 0.4943], ["N", 0.0, 0.0, 0.4943], ["N", 0.1667, 0.3333, 0.4943], ["N", 0.3333, 0.6667, 0.4943], ["N", 0.3333, 0.1667, 0.4943], ["N", 0.5, 0.5, 0.4943], ["N", 0.6667, 0.8333, 0.4943], ["N", 0.5, 0.0, 0.4943], ["N", 0.6667, 0.3333, 0.4943], ["N", 0.8333, 0.6667, 0.4943], ["N", 0.8333, 0.1667, 0.4943], ["Ga", 0.0, 0.5, 0.4553], ["Ga", 0.1667, 0.8333, 0.4553], ["Ga", 0.0, 0.0, 0.4553], ["Ga", 0.1667, 0.3333, 0.4553], ["Ga", 0.3333, 0.6667, 0.4553], ["Ga", 0.3333, 0.1667, 0.4553], ["Ga", 0.5, 0.5, 0.4553], ["Ga", 0.6667, 0.8333, 0.4553], ["Ga", 0.5, 0.0, 0.4553], ["Ga", 0.6667, 0.3333, 0.4553], ["Ga", 0.8333, 0.6667, 0.4553], ["Ga", 0.8333, 0.1667, 0.4553], ["N", 0.1667, 0.6667, 0.4426], ["N", 0.3333, 1.0, 0.4426], ["N", 0.1667, 0.1667, 0.4426], ["N", 0.3333, 0.5, 0.4426], ["N", 0.5, 0.8333, 0.4426], ["N", 0.5, 0.3333, 0.4426], ["N", 0.6667, 0.6667, 0.4426], ["N", 0.8333, 1.0, 0.4426], ["N", 0.6667, 0.1667, 0.4426], ["N", 0.8333, 0.5, 0.4426], ["N", 0.0, 0.8333, 0.4426], ["N", 1.0, 0.3333, 0.4426], ["Ga", 0.1667, 0.6667, 0.4036], ["Ga", 0.3333, 1.0, 0.4036], ["Ga", 0.1667, 0.1667, 0.4036], ["Ga", 0.3333, 0.5, 0.4036], ["Ga", 0.5, 0.8333, 0.4036], ["Ga", 0.5, 0.3333, 0.4036], ["Ga", 0.6667, 0.6667, 0.4036], ["Ga", 0.8333, 1.0, 0.4036], ["Ga", 0.6667, 0.1667, 0.4036], ["Ga", 0.8333, 0.5, 0.4036], ["Ga", 0.0, 0.8333, 0.4036], ["Ga", 1.0, 0.3333, 0.4036], ["N", 0.0, 0.5, 0.3909], ["N", 0.1667, 0.8333, 0.3909], ["N", 0.0, 0.0, 0.3909], ["N", 0.1667, 0.3333, 0.3909], ["N", 0.3333, 0.6667, 0.3909], ["N", 0.3333, 0.1667, 0.3909], ["N", 0.5, 0.5, 0.3909], ["N", 0.6667, 0.8333, 0.3909], ["N", 0.5, 0.0, 0.3909], ["N", 0.6667, 0.3333, 0.3909], ["N", 0.8333, 0.6667, 0.3909], ["N", 0.8333, 0.1667, 0.3909], ["Ga", 0.0, 0.5, 0.3519], ["Ga", 0.1667, 0.8333, 0.3519], ["Ga", 0.0, 0.0, 0.3519], ["Ga", 0.1667, 0.3333, 0.3519], ["Ga", 0.3333, 0.6667, 0.3519], ["Ga", 0.3333, 0.1667, 0.3519], ["Ga", 0.5, 0.5, 0.3519], ["Ga", 0.6667, 0.8333, 0.3519], ["Ga", 0.5, 0.0, 0.3519], ["Ga", 0.6667, 0.3333, 0.3519], ["Ga", 0.8333, 0.6667, 0.3519], ["Ga", 0.8333, 0.1667, 0.3519], ["N", 0.1667, 0.6667, 0.3391], ["N", 0.3333, 1.0, 0.3391], ["N", 0.1667, 0.1667, 0.3391], ["N", 0.3333, 0.5, 0.3391], ["N", 0.5, 0.8333, 0.3391], ["N", 0.5, 0.3333, 0.3391], ["N", 0.6667, 0.6667, 0.3391], ["N", 0.8333, 1.0, 0.3391], ["N", 0.6667, 0.1667, 0.3391], ["N", 0.8333, 0.5, 0.3391], ["N", 0.0, 0.8333, 0.3391], ["N", 1.0, 0.3333, 0.3391], ["H", 0.3333, 1.0, 0.3188], ["H", 0.1667, 0.1667, 0.3188], ["H", 0.3333, 0.5, 0.3188], ["H", 0.5, 0.8333, 0.3188], ["H", 0.6667, 0.6667, 0.3188], ["H", 0.6667, 0.1667, 0.3188], ["H", 0.8333, 0.5, 0.3188], ["H", 0.0, 0.8333, 0.3188], ["H", 1.0, 0.3333, 0.3188], ["Ga", 0.9992, 0.4987, 0.9994], ["Ga", 0.1652, 0.8326, 0.9994], ["Ga", 0.0024, 0.0028, 0.9997], ["Ga", 0.1681, 0.3383, 0.0008], ["Ga", 0.3311, 0.6692, 0.9993], ["Ga", 0.3362, 0.1718, 0.0006], ["Ga", 0.4993, 0.5008, 0.0016], ["Ga", 0.6716, 0.8324, 0.9979], ["Ga", 0.505, 0.0012, 0.0093], ["Ga", 0.6672, 0.3324, 0.9963], ["Ga", 0.835, 0.6673, 0.9989], ["Ga", 0.8333, 0.1627, 0.9989], ["N", 0.1658, 0.6674, 0.013], ["N", 0.3344, 0.0003, 0.0127], ["N", 0.168, 0.1701, 0.013], ["N", 0.3326, 0.5041, 0.0137], ["N", 0.5032, 0.832, 0.0126], ["N", 0.5037, 0.3343, 0.0128], ["N", 0.6695, 0.6675, 0.0126], ["N", 0.8349, 0.9991, 0.0129], ["N", 0.6712, 0.1701, 0.0131], ["N", 0.8318, 0.4981, 0.0121], ["N", 0.0015, 0.8363, 0.0124], ["N", 0.9982, 0.3317, 0.0122], ["Ga", 0.1662, 0.6663, 0.0513], ["Ga", 0.3305, 0.9997, 0.0523], ["Ga", 0.1661, 0.1671, 0.0516], ["Ga", 0.333, 0.5003, 0.0518], ["Ga", 0.5006, 0.8297, 0.0521], ["Ga", 0.5016, 0.3338, 0.0513], ["Ga", 0.668, 0.6671, 0.0512], ["Ga", 0.8336, 0.9998, 0.0512], ["Ga", 0.6708, 0.1711, 0.0522], ["Ga", 0.8328, 0.4998, 0.0507], ["Ga", 0.9994, 0.8335, 0.0512], ["Ga", 0.9999, 0.3335, 0.0512], ["N", 0.0, 0.5, 0.0645], ["N", 0.1667, 0.8333, 0.0645], ["N", 0.0, 0.0, 0.0645], ["N", 0.1667, 0.3333, 0.0645], ["N", 0.3333, 0.6667, 0.0645], ["N", 0.3333, 0.1667, 0.0645], ["N", 0.5, 0.5, 0.0645], ["N", 0.6667, 0.8333, 0.0645], ["N", 0.5, 0.0, 0.0645], ["N", 0.6667, 0.3333, 0.0645], ["N", 0.8333, 0.6667, 0.0645], ["N", 0.8333, 0.1667, 0.0645], ["Ga", 0.0, 0.5, 0.1034], ["Ga", 0.1667, 0.8333, 0.1034], ["Ga", 0.0, 0.0, 0.1034], ["Ga", 0.1667, 0.3333, 0.1034], ["Ga", 0.3333, 0.6667, 0.1034], ["Ga", 0.3333, 0.1667, 0.1034], ["Ga", 0.5, 0.5, 0.1034], ["Ga", 0.6667, 0.8333, 0.1034], ["Ga", 0.5, 0.0, 0.1034], ["Ga", 0.6667, 0.3333, 0.1034], ["Ga", 0.8333, 0.6667, 0.1034], ["Ga", 0.8333, 0.1667, 0.1034], ["N", 0.1667, 0.6667, 0.1162], ["N", 0.3333, 1.0, 0.1162], ["N", 0.1667, 0.1667, 0.1162], ["N", 0.3333, 0.5, 0.1162], ["N", 0.5, 0.8333, 0.1162], ["N", 0.5, 0.3333, 0.1162], ["N", 0.6667, 0.6667, 0.1162], ["N", 0.8333, 1.0, 0.1162], ["N", 0.6667, 0.1667, 0.1162], ["N", 0.8333, 0.5, 0.1162], ["N", 0.0, 0.8333, 0.1162], ["N", 1.0, 0.3333, 0.1162], ["Ga", 0.1667, 0.6667, 0.1552], ["Ga", 0.3333, 1.0, 0.1552], ["Ga", 0.1667, 0.1667, 0.1552], ["Ga", 0.3333, 0.5, 0.1552], ["Ga", 0.5, 0.8333, 0.1552], ["Ga", 0.5, 0.3333, 0.1552], ["Ga", 0.6667, 0.6667, 0.1552], ["Ga", 0.8333, 1.0, 0.1552], ["Ga", 0.6667, 0.1667, 0.1552], ["Ga", 0.8333, 0.5, 0.1552], ["Ga", 0.0, 0.8333, 0.1552], ["Ga", 1.0, 0.3333, 0.1552], ["N", 0.0, 0.5, 0.1679], ["N", 0.1667, 0.8333, 0.1679], ["N", 0.0, 0.0, 0.1679], ["N", 0.1667, 0.3333, 0.1679], ["N", 0.3333, 0.6667, 0.1679], ["N", 0.3333, 0.1667, 0.1679], ["N", 0.5, 0.5, 0.1679], ["N", 0.6667, 0.8333, 0.1679], ["N", 0.5, 0.0, 0.1679], ["N", 0.6667, 0.3333, 0.1679], ["N", 0.8333, 0.6667, 0.1679], ["N", 0.8333, 0.1667, 0.1679], ["Ga", 0.0, 0.5, 0.2069], ["Ga", 0.1667, 0.8333, 0.2069], ["Ga", 0.0, 0.0, 0.2069], ["Ga", 0.1667, 0.3333, 0.2069], ["Ga", 0.3333, 0.6667, 0.2069], ["Ga", 0.3333, 0.1667, 0.2069], ["Ga", 0.5, 0.5, 0.2069], ["Ga", 0.6667, 0.8333, 0.2069], ["Ga", 0.5, 0.0, 0.2069], ["Ga", 0.6667, 0.3333, 0.2069], ["Ga", 0.8333, 0.6667, 0.2069], ["Ga", 0.8333, 0.1667, 0.2069], ["N", 0.1667, 0.6667, 0.2196], ["N", 0.3333, 1.0, 0.2196], ["N", 0.1667, 0.1667, 0.2196], ["N", 0.3333, 0.5, 0.2196], ["N", 0.5, 0.8333, 0.2196], ["N", 0.5, 0.3333, 0.2196], ["N", 0.6667, 0.6667, 0.2196], ["N", 0.8333, 1.0, 0.2196], ["N", 0.6667, 0.1667, 0.2196], ["N", 0.8333, 0.5, 0.2196], ["N", 0.0, 0.8333, 0.2196], ["N", 1.0, 0.3333, 0.2196], ["H", 0.3333, 1.0, 0.24], ["H", 0.1667, 0.1667, 0.24], ["H", 0.3333, 0.5, 0.24], ["H", 0.5, 0.8333, 0.24], ["H", 0.6667, 0.6667, 0.24], ["H", 0.6667, 0.1667, 0.24], ["H", 0.8333, 0.5, 0.24], ["H", 0.0, 0.8333, 0.24], ["H", 1.0, 0.3333, 0.24], ["Ga", 0.3239, 0.1562, 0.7601], ["O", 0.5834, 0.0014, 0.8057], ["O", 0.7265, 0.4487, 0.8858], ["O", 0.637, 0.8114, 0.5966], ["Ba", 0.8793, 0.2312, 0.7895], ["Ba", 0.2208, 0.8753, 0.6984], ["O", 0.0787, 0.4679, 0.7767], ["O", 0.3372, 0.6752, 0.9629], ["Ga", 0.431, 0.5707, 0.695], ["O", 0.8219, 0.6552, 0.596], ["O", 0.6903, 0.8377, 0.9621], ["O", 0.1737, 0.1641, 0.7727], ["Ga", 0.5643, 0.8458, 0.6734], ["O", 0.3309, 0.1627, 0.597], ["Ba", 0.7551, 0.3361, 0.8423], ["O", 0.4521, 0.8752, 0.6971], ["O", 0.7399, 0.5818, 0.7294], ["O", 0.0218, 0.9059, 0.6634], ["O", 0.8403, 0.176, 0.5989], ["Ba", 0.6465, 0.4961, 0.9341], ["O", 0.7456, 0.9742, 0.6815], ["O", 0.1661, 0.8278, 0.9628], ["O", 0.9472, 0.3611, 0.6978], ["O", 0.422, 0.4108, 0.709], ["Ga", 0.3748, 0.6923, 0.8308], ["O", 0.9787, 0.2837, 0.8384], ["O", 0.0852, 0.6237, 0.6598], ["Ba", 0.0704, 0.787, 0.6266], ["O", 0.0975, 0.3833, 0.8929], ["Ba", 0.8131, 0.5002, 0.6867], ["Ga", 0.257, 0.3657, 0.897], ["O", 0.0117, 0.5601, 0.8593], ["O", 0.3491, 0.8376, 0.8444], ["O", 0.2705, 0.5381, 0.8507], ["Ga", 0.3749, 0.2148, 0.7005], ["O", 0.5277, 0.3575, 0.8244], ["Ga", 0.4347, 0.9519, 0.7824], ["Ba", 0.8895, 0.3159, 0.9268], ["O", 0.7414, 0.3634, 0.7866], ["O", 0.9075, 0.0128, 0.8057], ["O", 0.1237, 0.1947, 0.6408], ["O", 0.3747, 0.5325, 0.915], ["O", 0.0282, 0.0027, 0.5957], ["Ga", 0.3465, 0.5255, 0.9509], ["Ba", 0.5871, 0.5707, 0.8592], ["Ba", 0.4034, 0.1468, 0.8729], ["O", 0.3378, 0.1284, 0.666], ["O", 0.1597, 0.046, 0.8534], ["Ba", 0.7148, 0.1315, 0.7165], ["O", 0.0036, 0.5045, 0.963], ["O", 0.3661, 0.3576, 0.871], ["O", 0.5596, 0.7159, 0.717], ["O", 0.4773, 0.3481, 0.762], ["O", 0.1859, 0.3498, 0.9632], ["O", 0.2123, 0.2032, 0.9155], ["Ba", 0.0992, 0.8371, 0.8287], ["Ga", 0.8322, 0.9931, 0.947], ["Ga", 0.1763, 0.1736, 0.6075], ["Ga", 0.8063, 0.4833, 0.6079], ["Ba", 0.1394, 0.33, 0.7308], ["O", 0.3377, 0.6627, 0.5978], ["Ga", 0.986, 0.0187, 0.7725], ["O", 0.0126, 0.0335, 0.9625], ["O", 0.008, 0.6524, 0.9139], ["Ga", 0.4867, 0.8332, 0.6089], ["O", 0.5331, 0.9306, 0.7537], ["O", 0.7256, 0.4695, 0.6398], ["Ga", 0.0821, 0.4375, 0.8585], ["O", 0.4581, 0.9677, 0.5932], ["O", 0.6502, 0.3416, 0.5923], ["Ba", 0.8465, 0.8555, 0.7144], ["Ba", 0.5648, 0.5605, 0.622], ["O", 0.5706, 0.7927, 0.8419], ["Ga", 0.1841, 0.1884, 0.951], ["Ba", 0.6614, 0.8212, 0.786], ["Ba", 0.1275, 0.4468, 0.6328], ["O", 0.9821, 0.5187, 0.5971], ["O", 0.4819, 0.4997, 0.9659], ["Ba", 0.8691, 0.0268, 0.8595], ["O", 0.6456, 0.098, 0.8628], ["O", 0.3182, 0.1557, 0.9646], ["Ba", 0.0616, 0.9316, 0.9061], ["O", 0.3903, 0.6411, 0.797], ["O", 0.5361, 0.914, 0.6413], ["Ga", 0.5734, 0.4274, 0.7303], ["O", 0.8927, 0.0784, 0.7482], ["O", 0.2552, 0.7984, 0.7839], ["O", 0.9389, 0.842, 0.7634], ["O", 0.0494, 0.6434, 0.7152], ["Ga", 0.5604, 0.3096, 0.7917], ["O", 0.6529, 0.3051, 0.9606], ["O", 0.248, 0.513, 0.6864], ["Ga", 0.0136, 0.6659, 0.9508], ["Ba", 0.528, 0.158, 0.6307], ["Ga", 0.247, 0.6268, 0.7751], ["Ba", 0.4278, 0.0117, 0.9474], ["Ga", 0.5453, 0.9536, 0.8414], ["O", 0.3338, 0.0852, 0.7288], ["Ba", 0.9405, 0.6085, 0.7614], ["O", 0.8663, 0.0174, 0.9119], ["O", 0.5265, 0.6628, 0.6633], ["Ga", 0.9031, 0.6022, 0.8823], ["Ga", 0.1488, 0.0937, 0.6672], ["Ga", 0.0987, 0.5425, 0.6927], ["O", 0.1716, 0.1584, 0.7008], ["Ba", 0.2338, 0.2766, 0.825], ["O", 0.5759, 0.293, 0.7066], ["O", 0.855, 0.6666, 0.9625], ["O", 0.8176, 0.1397, 0.9629], ["O", 0.2951, 0.6309, 0.7397], ["Ba", 0.8383, 0.0051, 0.6321], ["O", 0.8916, 0.7466, 0.8673], ["O", 0.3157, 0.9506, 0.9062], ["Ba", 0.2696, 0.7038, 0.8969], ["O", 0.2115, 0.343, 0.5935], ["O", 0.4152, 0.1107, 0.7863], ["Ga", 0.4503, 0.7883, 0.7293]]}, "definitions": "The barrier for holes is the channel's valence edge less the insulator's, and that for electrons is the insulator's conduction edge less the channel's. By our own rule, the glass's valence edge passes over one filled level for every 20 anions, which in oxides usually puts it 0.2 to 0.7 eV under the highest, and with nitrogen can put it further. Its conduction edge passes over up to as many empty levels that are spread over fewer than ten atoms.", "run_times": ["r²SCAN and HSE06 on the channel's crystal (4 atoms): 11 s on 16 vCPUs (Intel Xeon).", "melt, quench and vibrations of the glass with PET-MAD, 6 runs (108 atoms): 1,733 to 1,853 s each on 4 vCPUs (AMD EPYC).", "r²SCAN relaxation of the glass in the DFT code, 6 runs (108 atoms): 305 to 753 s each on 16 vCPUs (AMD EPYC, Intel Xeon).", "levels of the glass in the DFT code, once with HSE06 and twice with dielectric-dependent PBE0, 6 runs (108 atoms): 420 to 962 s each on 16 vCPUs (AMD EPYC, Intel Xeon).", "melt and quench of the insulator on the channel with PET-MAD, 10 runs (285 atoms): 1,143 to 1,319 s each on 16 vCPUs (AMD EPYC).", "r²SCAN relaxation of the stack in the DFT code, 10 runs (375 atoms): 440 to 1,675 s each on 16 vCPUs (Intel Xeon)."]}